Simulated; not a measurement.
{"formula": "LiVO2(TeO3)", "space_group": "P2_12_12_1", "property": "point defect", "of": {"defect": "Li on Te's site"}, "method": {"name": "r²SCAN supercell at one k-point, searched from several starting structures in PBEsol, relaxed in VASP, given its energies by single points in our DFT code, corrected for its size, and set against HSE06's band edges", "program": "VASP 6.6.1 for the supercells' structures, with our DFT code for their energies, our DFT code for the band edges and the permittivity, and pydefect 0.10.1 for the correction", "known_error": "This sort of defect wasn't checked systematically, but donors' levels deeper than 0.1 eV were 0.4 eV from measured ones on average, and anion vacancies' 0.6 eV; formation energies were 0.5 eV off for Schottky and Frenkel pairs, nearly all in halides, and a like calculation of neutral oxygen vacancies was 0.8 eV off. All those tests but the oxygen vacancies' had VASP's energies for the supercells, and not our DFT code's. The cells weren't relaxed again in our DFT code, which would usually change the energies only slightly. A capture's relaxation and emission peak are more sensitive to that."}, "notes": ["Charges from +1 to −3 were calculated, in a supercell of 64 atoms whose images lie 9.8 Å apart. There, at one mean-value k-point, away from Γ, VASP relaxed 17 defect structures with PBEsol, and then, with r²SCAN, the best at each charge that the defect held. A relaxation stops, often at its first step in the second functional, once it is predicted to gain under 4 meV more in the first or 8 meV in the second, and that gain is counted. One that runs out of steps may have up to 50 meV left. The size correction (after Kumagai and Oba) uses a static permittivity of 11 to 21 by axis.", "The remaining notes are on the crystal's structure and ground state.", "In a chromate or an alkali metal's vanadate, the gap in r²SCAN can be too wide, as four were by 15 to 23% in our tests."], "caution": "The crystal's structure or ground state is in some doubt; see the notes after the results.", "values": {"host_band_gap_eV": 4.02, "stable_charges": [1, -1, -3], "transition_levels": [{"charges": "+1/-1", "above_valence_band_eV": 1.66, "below_conduction_band_eV": 2.36}, {"charges": "-1/-3", "above_valence_band_eV": 1.93, "below_conduction_band_eV": 2.09}], "formation_energy_with_fermi_level_at_valence_band_top_eV": {"+1": 2.12, "0": 4.13, "-1": 5.44, "-3": 9.29}, "formation_energy_with_fermi_level_in_mid_gap_eV": 3.26, "growth_for_these_energies": {"favours_the_defect": "most", "chemical_potentials_from_elements_at_0_K_eV": {"Li": -3.34, "Te": -1.05}, "in_equilibrium_with": ["O₂ gas at 1000 K and 1 bar", "solid LiVO₃ from the Materials Project", "solid Li₃VO₄ from the Materials Project"]}, "opposite_growth": {"chemical_potentials_from_elements_at_0_K_eV": {"Li": -3.12, "Te": 0.0}, "in_equilibrium_with": ["elemental Te", "solid TeO₂ from the Materials Project", "solid VO(TeO₃) from the Materials Project"], "adds_to_formation_energy_eV": 0.82}, "capture_of_a_carrier": {"charge_before": 0, "captures": "hole", "zero_phonon_line_eV": 2.02, "relaxation_energy_eV": null, "mean_phonon_energy_meV": null, "huang_rhys_factor": null, "classical_barrier_to_nonradiative_capture_eV": null, "emission_peak_if_radiative_eV": null, "emission_width_at_300_K_eV": null}}, "structure": {"cell": {"a": 5.132, "b": 8.331, "c": 9.577}, "sites": [["Li", "4a", 0.037, 0.1195, 0.0262], ["V", "4a", 0.0419, 0.4767, 0.1482], ["Te", "4a", 0.037, 0.1845, 0.6466], ["O", "4a", 0.1589, 0.508, 0.3094], ["O", "4a", 0.1647, 0.0238, 0.5312], ["O", "4a", 0.1843, 0.6758, 0.0811], ["O", "4a", 0.2156, 0.1006, 0.8077], ["O", "4a", 0.2124, 0.3244, 0.0897]], "relaxed_in": "r²SCAN", "starting_structure": "a calculated one from the Materials Project"}, "ground_state": {"method": "r²SCAN", "program": "our DFT code", "energy_above_hull_meV_per_atom": 0, "magnetic_order": "none"}, "notes_on_the_results": {"notes": ["Aligned by the mean electrostatic potential, HSE06's valence-band top lies 0.52 eV below r²SCAN's, and its conduction-band bottom 0.55 eV above r²SCAN's, whose gap is 2.95 eV with the supercell's settings. These values leave out spin–orbit coupling, which hardly changes the ground state's gap. Unless it is said below, a deep level stays put while those edges move, so its depth changes by that edge's shift.", "The formation energies and levels are from single points in our DFT code with r²SCAN, at the same k-point, on the structures that VASP relaxed: the perfect cell's and the defect's at charges of +1, 0, −1, −2 and −3, and also as the trapped hole distorts it. The elements' energies are our DFT code's too, as the chemical potentials are. The structures, the spins, the orbitals that decide which states count and the relaxation that follows a capture are VASP's. So are r²SCAN's own gap and band edges above, and the energy by which the perfect crystal traps a carrier, which therefore compares only roughly with the energies here.", "The level (+1/−1) takes more than one electron at once (negative U), and there the charge 0 lies 0.36 eV higher. The level (−1/−3) takes more than one electron at once (negative U), and there the charge −2 lies 0.23 eV higher with its hole self-trapped (and its self-interaction taken out).", "At a charge of −3, it has 3 O at 1.86 to 1.91 Å, where Te had 3 O at 1.86 to 1.95 Å, and lies 0.4 Å off the site. At a charge of −1, it has 3 O at 1.86 to 1.96 Å, where Te had 3 O at 1.86 to 1.95 Å, and lies 0.3 Å off the site, and one O atom has moved 1.2 Å off its site, and two O have formed a bond of 1.47 Å. At a charge of +1, it has 2 O at 1.93 to 1.98 Å, where Te had 3 O at 1.86 to 1.95 Å (of which 1 O is now 3.64 Å away), and lies 0.3 Å off the site, and one O atom has moved 2.6 Å away from the defect's site, and two O have formed a bond of 1.47 Å.", "At a charge of 0 the defect can capture a hole from the valence-band top, which frees 2.02 eV. The energy that the atoms then give to phonons is uncertain, since before they move the captured carrier may lie partly in a band, so it isn't given, and nor is what follows from it. Any error in HSE06's gap passes into these energies. This capture is at the level (+1/0), 2.02 eV above the valence-band top and 2.00 eV below the conduction-band bottom. That isn't among the levels above, since the state at a charge of 0 misses being stable by 0.36 eV where it comes nearest. In that state, with one unpaired electron and 79% of the atoms' spin on two O, it has 3 O at 1.88 to 2.09 Å, where Te had 3 O at 1.86 to 1.95 Å, and lies 0.6 Å off the site, and one O atom has moved 1.2 Å off its site, and two O have formed a bond of 1.36 Å. The hole is taken from its band's edge, though by this method it first traps itself in this crystal, by 0.71 eV, which would lower the zero-phonon line by as much.", "With the Fermi level at the valence-band top, the formation energy is 7.59 eV at a charge of −2. By these runs that charge is never stable.", "O₂ is taken as no richer than at 1000 K and 1 bar, and all else is at 0 K. With the Fermi level less than 0.92 eV below the conduction-band bottom its energy is below zero, so it would form until it had pushed the Fermi level back.", "The size correction reaches 1.8 eV, so the energy at a charge of −3 is less sure. This Li has no valence electron left to give once the defect's charge is −3, so at −1 and +1 the further holes are on the host's atoms. Only the nearest neighbours are listed, so longer bonds may be left out. In such a compound of V, HSE06's gap may be too wide as well as too narrow, and the levels' depths err with it. The edges' error also passes into the formation energies of charged states, and of those with a shallow or localised carrier.", "The remaining notes are on the crystal's structure and ground state.", "Learned potentials relaxed some other structures of this formula and put them higher, and DFT didn't calculate them, so one may still be lower."]}, "run_times": {"this_property": ["Our DFT code, r²SCAN single point (32 atoms, 24 k-points): 14 s on 4 vCPUs (Intel Xeon).", "Our DFT code, HSE06 single point (32 atoms, 45 k-points): 3.2 min on 16 vCPUs (Intel Xeon).", "Our DFT code, r²SCAN single point with band energies (32 atoms, 54 k-points, bands at 4 k-points): 7 s on 16 vCPUs (AMD EPYC).", "Our DFT code, r²SCAN DFPT Γ-point phonons, permittivity and Born charges with their ground state (32 atoms, 24 k-points, further k-points of its own for the field's response): 2.3 min on 16 vCPUs (Intel Xeon).", "pydefect, finite-size charge corrections, 31 runs: 2 to 5 s each on 4 vCPUs, summing to 90 s.", "Our DFT code, r²SCAN single point, 7 runs (64 atoms, 1 k-point): from 15 s to 41 s (charged cell) on 4 vCPUs (Intel Xeon), summing to 3.4 min.", "Our DFT code, r²SCAN single point with band energies (32 atoms, 54 k-points, bands at 12 k-points): 77 s on 4 vCPUs (Intel Xeon).", "Its runs, timed or not, include those on the perfect crystal, and any on an element, but not those behind its hull of competing phases."]}}